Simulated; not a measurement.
{"formula": "LaMgSiH", "space_group": "P4/nmm", "property": "band gap", "method": {"name": "HSE06, without phonons or spin–orbit coupling", "program": "dft", "known_error": "In our tests HSE06 closed several narrow gaps, of up to 0.3 eV, and an optical one of 0.75 eV. A zero can also be false where the real crystal has a lower symmetry."}, "caution": "The crystal's structure or ground state is in some doubt; see the notes after the results.", "values": {"band_gap_eV": 0.0}, "structure": {"origin_choice": 2, "cell": {"a": 4.31, "c": 8.072}, "sites": [["La", "2c", 0.25, 0.25, 0.3561], ["Mg", "2a", 0.75, 0.25, 0], ["Si", "2c", 0.25, 0.25, 0.791], ["H", "2b", 0.75, 0.25, 0.5]], "relaxed_in": "r²SCAN", "starting_structure": "a guess, made by putting other elements into another crystal's structure, and relaxing or resizing it with learned potentials"}, "ground_state": {"method": "r²SCAN", "program": "dft", "energy_above_hull_meV_per_atom": 0, "band_gap_eV": 0.0, "magnetic_order": "none"}, "notes_on_the_results": {"notes": ["The valence and conduction bands overlap, by at least 0.18 eV.", "The remaining notes are on the crystal's structure and ground state.", "The ground state's bands, in r²SCAN, touch or overlap only slightly, and that functional can close a real gap."]}, "run_times": {"this_property": ["HSE06 single point with band energies (8 atoms, 128 k-points, bands at 6 k-points): 16 s on 16 vCPUs (Intel Xeon)."]}}